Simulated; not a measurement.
{"formula": "Ag5GaBr8", "space_group": "I-4m2", "property": "spin–orbit splittings at the band edges", "method": {"name": "r²SCAN with spin–orbit coupling", "program": "dft", "known_error": "In our tests on 11 semiconductors with no atom heavier than tellurium, r²SCAN's split-off energies were typically 5% under the measured ones (in Carrier and Wei, arXiv:cond-mat/0403409), while its gaps are usually too narrow, and its spin splittings have had only one test against measurement (Sakano et al., arXiv:1205.3005)."}, "notes": ["The bands, and so the gap, were made self-consistent with spin–orbit coupling, with no atom moved.", "Coordinates of k are in the reciprocal axes of the conventional cell.", "The remaining notes are on the crystal's structure and ground state.", "r²SCAN+rVV10 puts Cu's and Ag's filled d levels too high, so such a compound's gap is typically 1 to 2 eV too narrow, and can close."], "values": {"r²SCAN_gap_without_the_coupling_eV": 2.0, "r²SCAN_gap_with_the_coupling_eV": 1.97, "valence_top_at": "near k = (0.29, 0.29, 0)", "conduction_bottom_at": "Γ", "valence_spin_splitting_meV": 48, "conduction_spin_splitting_meV": 0, "conduction_spin_splitting_coefficient_α_eV_Å": "under 0.05"}, "structure": {"cell": {"a": 8.299, "c": 12.743}, "sites": [["Ag", "2a", 0, 0, 0], ["Ag", "8h", 0.3192, 0.8192, 0.25], ["Ga", "2c", 0, 0.5, 0.25], ["Br", "8i", 0.2585, 0, 0.6532], ["Br", "8i", 0.2864, 0, 0.0868]], "relaxed_in": "r²SCAN+rVV10", "starting_structure": "a calculated one from the Alexandria database"}, "ground_state": {"method": "r²SCAN+rVV10", "program": "dft", "energy_above_hull_meV_per_atom": 78, "magnetic_order": "none"}, "notes_on_the_results": {"notes": ["Without the coupling, neither edge is a threefold level that lies clear of the other bands, so no split-off energy is given.", "Spins at the valence edge: the band's two branches lie 48 meV apart. The edge is a valley away from the k-points at which time reversal makes them meet, so it has no linear coefficient. Of such points the band comes nearest to the edge at the zone-boundary point k = (0.5, 0.5, 0), 29 meV lower, near which its branches part by 2αk, with α of 0.14 eV Å along [1 1 0] and next to nothing across it.", "Spins at the conduction edge: the band's two branches lie within 1 meV of each other. Near Γ they have no splitting that is linear in k, or one with a coefficient under 0.05 eV Å."]}, "run_times": {"this_property": ["r²SCAN single point, 2 runs (14 atoms): 10 s (3×3×3 k-mesh) and 34 s (5×5×5 k-mesh) on 4 vCPUs (Intel Xeon).", "r²SCAN single point with band energies (14 atoms, 3×3×3 k-mesh, bands at 37 k-points): 6 s on 16 vCPUs (AMD EPYC).", "r²SCAN single point with band energies (14 atoms, 3×3×3 k-mesh, bands at 13 k-points): 24 s on 4 vCPUs (Intel Xeon).", "r²SCAN+SOC single point with band energies (14 atoms, 3×3×3 k-mesh, with a search for the band edges over many further k-points): 27 s on 16 vCPUs (AMD EPYC).", "Together these used 13 vCPU-minutes."]}}